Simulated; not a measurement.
{"formula": "Cs2La2CeO6", "space_group": "C2/m", "property": "band gap", "method": {"name": "HSE06, without phonons or spin–orbit coupling, but for the values that name the coupling", "program": "dft", "known_error": "In our three tests on gaps that end in an empty f level, HSE06 without spin–orbit coupling lay 0 to 1.1 eV above the measured optical gap."}, "notes": ["The change that spin–orbit coupling makes to the gap is from HSE06 made self-consistent with it.", "Coordinates of k are in the reciprocal axes of the conventional cell."], "values": {"band_gap_eV": 4.29, "gap_type": "indirect", "valence_top_at": "Γ", "conduction_bottom_at": "zone-boundary point k = (0, 1, 0)", "least_direct_gap_eV": 4.33, "least_direct_gap_at": "Γ", "band_gap_with_spin_orbit_eV": 4.17, "gap_type_with_spin_orbit": "direct", "valence_top_with_spin_orbit_at": "zone-boundary point k = (0, 1, 0)", "least_direct_gap_with_spin_orbit_eV": 4.17}, "structure": {"cell": {"a": 6.405, "b": 11.031, "c": 7.265, "beta": 106.5}, "sites": [["Cs", "4g", 0, 0.167, 0], ["La", "4h", 0, 0.3344, 0.5], ["Ce", "2c", 0, 0, 0.5], ["O", "4i", 0.2545, 0, 0.3415], ["O", "8j", 0.2052, 0.1613, 0.6563]], "relaxed_in": "r²SCAN", "starting_structure": "a calculated one from the Alexandria database"}, "ground_state": {"method": "r²SCAN", "program": "dft", "energy_above_hull_meV_per_atom": 23, "band_gap_eV": 2.69, "magnetic_order": "none"}, "run_times": {"this_property": ["HSE06 single point with band energies, 2 runs (11 atoms): 67 s (36 k-points, bands at 5 k-points) and 1.8 min (30 k-points, bands at 6 k-points) on 16 vCPUs (AMD EPYC).", "r²SCAN+SOC single point with band energies (11 atoms, 3×3×3 k-mesh, with a search for the band edges over many further k-points): 6 s on 16 vCPUs (AMD EPYC).", "HSE06+SOC single point with band energies (11 atoms, 30 k-points, bands at 2 k-points): 8.6 min on 16 vCPUs (AMD EPYC).", "Together these used 3.1 vCPU-hours."]}}